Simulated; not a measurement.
{"formula": "HfIr2Al3", "space_group": "Pmc2_1", "property": "Bader charges", "method": {"name": "r²SCAN, with Bader's analysis of the density", "program": "our DFT code", "known_error": "In our tests on over 100 crystals, our DFT code's and VASP's mean charges of an element differed by 0.01 e in the median, and by about 0.3 e at most, in perchlorates, where our DFT code's match a calculation with all the electrons."}, "notes": ["Sites are numbered by element in the order of the structure's list, and are given only where an element's atoms differ by 0.05 e or more.", "A Bader charge is not an oxidation state: in a salt it's usually smaller, and in an alloy it also counts how the atoms share the space.", "Our own script averages the atoms' charges, and gives any maximum of the density on a bond between two like atoms of a non-metal or metalloid to those atoms.", "Electrons between the atoms, as in an electride, count as an atom's unless the density has a maximum there.", "The values leave out spin–orbit coupling."], "values": {"mean_charges_e": {"Hf": 1.64, "Ir": -3.59, "Al": 1.85}, "charges_of_unlike_sites_e": {"Ir1": -3.63, "Ir2": -3.54, "Al1": 1.99, "Al2": 1.78, "Al3": 1.77}, "mean_basin_volumes_Å3": {"Hf": 12.9, "Ir": 30.5, "Al": 6.7}}, "structure": {"cell": {"a": 3.046, "b": 8.446, "c": 7.307}, "sites": [["Hf", "2a", 0, 0.0984, 0], ["Ir", "2a", 0, 0.3831, 0.1997], ["Ir", "2b", 0.5, 0.1257, 0.6917], ["Al", "2a", 0, 0.3407, 0.5685], ["Al", "2b", 0.5, 0.1674, 0.3353], ["Al", "2b", 0.5, 0.4057, 0.8888]], "relaxed_in": "r²SCAN", "starting_structure": "a calculated one from the Alexandria database"}, "ground_state": {"method": "r²SCAN", "program": "our DFT code", "energy_above_hull_meV_per_atom": 109, "magnetic_order": "none"}, "run_times": {"this_property": ["Our DFT code, r²SCAN single point with Bader charges (12 atoms, 480 k-points): 12 s on 16 vCPUs (AMD EPYC)."]}}